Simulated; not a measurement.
{"formula": "Hf3Mo3As2P", "space_group": "P-62m", "property": "Bader charges", "method": {"name": "r²SCAN, with Bader's analysis of the density", "program": "our DFT code", "known_error": "In our tests on over 100 crystals, our DFT code's and VASP's mean charges of an element differed by 0.01 e in the median, and by about 0.3 e at most, in perchlorates, where our DFT code's match a calculation with all the electrons."}, "notes": ["A Bader charge is not an oxidation state: in a salt it's usually smaller, and in an alloy it also counts how the atoms share the space.", "Our own script averages the atoms' charges, and gives any maximum of the density on a bond between two like atoms of a non-metal or metalloid to those atoms.", "Electrons between the atoms, as in an electride, count as an atom's unless the density has a maximum there.", "The values leave out spin–orbit coupling."], "values": {"mean_charges_e": {"Hf": 1.53, "Mo": -0.09, "As": -1.49, "P": -1.34}, "mean_basin_volumes_Å3": {"Hf": 13.4, "Mo": 17.2, "As": 20.0, "P": 15.4}}, "structure": {"cell": {"a": 7.037, "c": 3.427}, "sites": [["Hf", "3f", 0.3952, 0, 0], ["Mo", "3g", 0.7513, 0, 0.5], ["As", "2d", "1/3", "2/3", 0.5], ["P", "1a", 0, 0, 0]], "relaxed_in": "r²SCAN", "starting_structure": "a calculated one from the Open Quantum Materials Database"}, "ground_state": {"method": "r²SCAN", "program": "our DFT code", "energy_above_hull_meV_per_atom": 0, "magnetic_order": "none"}, "run_times": {"this_property": ["Our DFT code, r²SCAN single point with Bader charges (9 atoms, 735 k-points): 40 s on 4 vCPUs (AMD EPYC)."]}}